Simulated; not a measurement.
{"formula": "BSeF", "space_group": "C2/m", "property": "spin–orbit splittings at the band edges", "method": {"name": "r²SCAN with spin–orbit coupling", "program": "dft", "known_error": "In our tests on 11 semiconductors with no atom heavier than tellurium, r²SCAN's split-off energies were typically 5% under the measured ones (in Carrier and Wei, arXiv:cond-mat/0403409), while its gaps are usually too narrow, and its spin splittings have had only one test against measurement (Sakano et al., arXiv:1205.3005)."}, "notes": ["The bands, and so the gap, were made self-consistent with spin–orbit coupling, with no atom moved.", "The crystal has an inversion, which with time reversal keeps every level twofold, so no band's spins are split.", "Coordinates of k are in the reciprocal axes of the conventional cell.", "The remaining notes are on the crystal's structure and ground state.", "The gap in r²SCAN+rVV10 is typically 20 to 30% too narrow, by our tests."], "values": {"r²SCAN_gap_without_the_coupling_eV": 2.21, "r²SCAN_gap_with_the_coupling_eV": 2.18, "valence_top_at": "Γ", "conduction_bottom_at": "zone-boundary point k = (1, 0, 0.5)", "valence_spin_splitting_meV": 0, "valence_spin_splitting_coefficient_α_eV_Å": 0, "conduction_spin_splitting_meV": 0, "conduction_spin_splitting_coefficient_α_eV_Å": 0}, "structure": {"cell": {"a": 11.81, "b": 3.273, "c": 5.052, "beta": 89.03}, "sites": [["B", "4i", 0.1598, 0, 0.0542], ["Se", "4i", 0.3285, 0, 0.2057], ["F", "4i", 0.074, 0, 0.2303]], "relaxed_in": "r²SCAN+rVV10", "starting_structure": "a calculated one from the Alexandria database"}, "ground_state": {"method": "r²SCAN+rVV10", "program": "dft", "energy_above_hull_meV_per_atom": 88, "magnetic_order": "none"}, "notes_on_the_results": {"notes": ["Without the coupling, neither edge is a threefold level that lies clear of the other bands, so no split-off energy is given."]}, "run_times": {"this_property": ["r²SCAN single point, 2 runs (6 atoms): 6 s (120 k-points) and 10 s (384 k-points) on 4 vCPUs (Intel Xeon).", "r²SCAN single point with band energies, 4 runs (6 atoms, 120 k-points): from 4 s (bands at 10 k-points) to 10 s (bands at 174 k-points) on 4 vCPUs (Intel Xeon), summing to 28 s.", "r²SCAN+SOC single point with band energies (6 atoms, 120 k-points, with a search for the band edges over many further k-points): 7 s on 16 vCPUs (Intel Xeon).", "Together these used 4.8 vCPU-minutes."]}}